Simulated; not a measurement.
{"formula": "Mg14CuAl", "space_group": "P-6m2", "property": "optical response and colour of a metal", "method": {"name": "r²SCAN", "program": "dft", "known_error": "In our tests on 21 metals, its reflectance near 633 nm missed the measured one by 4 percentage points in the median, but by 19 to 28 in copper, TiN and AuAl₂, and in an earlier test by 38 in VN."}, "notes": ["The spectrum is that of independent particles, without local fields or spin–orbit coupling. The free electrons' damping isn't calculated, but taken as 0.1 eV. The transitions between bands are smeared by 0.1 eV, and their lifetimes, which would smooth peaks and dips, are left out.", "A reflectance is a flat surface's at normal incidence, and the colour is that of its mirror reflection in daylight. They and ε are means over polarisations. The film is free-standing and has that mean ε, and the sunlight is AM1.5G. The sphere is far smaller than the wavelength, and a value for a range is a mean over photon energy.", "The lowest plasmon is taken as the first energy at which ε₁ rises through zero with an ε₂ under 2, or under 5 if that zero is sharp. The strongest peak of energy loss can lie far higher. Over 8 eV ε₁ often grazes zero, so the plasmon can be many eV wide, and another zero could have counted. Its energy hasn't been tested against measurement."], "structure": {"cell": {"a": 6.229, "c": 10}, "sites": [["Mg", "2g", 0, 0, 0.2517], ["Mg", "3j", 0.8348, 0.1652, 0], ["Mg", "3k", 0.8328, 0.1672, 0.5], ["Mg", "6n", 0.4957, 0.5043, 0.2447], ["Cu", "1c", "1/3", "2/3", 0], ["Al", "1d", "1/3", "2/3", 0.5]], "relaxed_in": "r²SCAN", "starting_structure": "a calculated one from the Alexandria database"}, "values": {"unscreened_plasma_energy_of_free_electrons_eV": 5.36, "least_unscreened_plasma_energy_over_polarisations_eV": 5.27, "polarisation_of_plasmon_and_onset": "none, as they are those of the mean ε", "lowest_plasmon_eV": 11.38, "interband_onset_eV": null, "reflectance_percent": {"450 nm": 89, "550 nm": 89, "633 nm": 89, "650 nm": 89}, "permittivity_at_633_nm": {"ε1": -34, "ε2": 13}, "interband_ε2": {"0.5 eV": 138, "0.75 eV": 112, "1 eV": 88, "1.25 eV": 59, "1.5 eV": 35, "2 eV": 11, "3 eV": 3.5, "5 eV": 0.72}, "plasmonic_quality_−ε1/ε2_at_633_nm": 2.7, "colour_CIELAB": {"L*": 96, "a*": 0, "b*": 0, "C*": 0}, "sunlight_absorbed_by_an_opaque_piece_percent": 13, "daylight_through_a_10_nm_film_percent": 21, "width_of_hyperbolic_range_eV": 0.0, "absorption_of_a_small_sphere_in_water_um2_per_um3": {"400 to 700 nm": 5.1, "700 to 1350 nm": 1.3}, "mean_interband_ε2_from_800_to_2500_nm": 83}, "ground_state": {"method": "r²SCAN", "program": "dft", "energy_above_hull_meV_per_atom": 68, "magnetic_order": "none"}, "notes_on_the_results": {"notes": ["The free electrons' plasma energy is 5.36 eV (5.3 across c and 5.5 along c). With the transitions between bands, the lowest plasmon lies at 11.38 eV, where the mean ε₁ rises through zero and ε₂, with the free electrons' part, is 0.12.", "The mean ε₂ of the transitions between bands is already over 1 at 0.3 eV, the lowest energy that is looked at, so no onset is given. But it falls under 1 higher up. Counting only energies below 5 eV, it stays there longest from 4.47 eV, and that stretch lasts up to 20 eV, as far as is looked. A clear window, in which it stays under 1 just above the plasmon, is looked for only where the plasmon lies under 5 eV.", "The absorption of a small sphere of it in water has no strong, clear peak between 0.5 and 5 eV, but rises to 317 μm² per μm³ by 5 eV. The sphere's plasmon needs ε₁ near −3.5 and a small ε₂."]}, "run_times": {"this_property": ["r²SCAN single point with independent-particle optics (16 atoms, 245 k-points, 184 bands, k·p interpolation between the k-points): 3.1 min on 4 vCPUs (Intel Xeon)."]}}